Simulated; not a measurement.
{"material": "amorphous In₅₆Sn₃₆Ge₈ oxide", "family": "amorphous oxide semiconductors", "design": {"base": "In", "second": "Sn", "second_percent": 36, "third": "Ge", "third_percent": 8, "fourth": null, "fourth_percent": 0}, "nominal_atomic_percent": {"Ge": 2.94, "In": 20.59, "O": 63.24, "Sn": 13.24}, "method": "The learned potential PET-MAD-S 1.6 cooled 6 melts of about 99 atoms (starting temperature 3800 to 4000 K) at 83 to 250 K/ps, with its pressure corrected to DFT's, to 45% of their starting temperature, and then to 300 K in a few ps. r²SCAN+rVV10 then relaxed each glass's atoms and volume at 0 K. Springs kept the hot anions from pairing. So fast a quench leaves more disorder than a real glass has, and the composition may really crystallise or unmix. VASP then calculated the cells in r²SCAN+rVV10 at one k-point, without spin. A cell counts as relaxed if no force is over 0.15 eV/Å. A learned potential proposes how the ions follow a strain or a field, and directions in which it slides are pinned. That can leave one cell's modulus a fifth too high. The moduli are Voigt's averages, an upper bound. Neighbours are counted within 1.32 times the cation's usual distance to its three nearest anions, and their means are over the cations. The mean bond length averages each kind of bond's median. The formation energy is from the elements' crystals and molecules, whose runs had their own cutoff and k-meshes, with no correction. The electrons' responses are plain r²SCAN's. ε∞ is from our DFT code, by perturbation theory on a 3×3×3 mesh, with the cells as VASP had relaxed them. The ions' part of κ is VASP's, with Born charges from a finite field at one k-point. The spectrum is VASP's, of independent electrons on a 3×3×3 mesh, with the empty bands raised by HSE06's shift. Tauc's line is fitted where α is 30,000 to 200,000 per cm, and no gap is given where it ends well below the cells' lowest transitions. The index is at 633 nm, from our DFT code's ε∞, with that spectrum's dispersion.", "check_against_measurements": {"summary": "Against measurements on dense films and bulk glasses of oxides and oxynitrides, this method's mean error, and its root-mean-square error in a change, were: density 1% low and 5% (45 cases); Young's modulus 18% low and 21% (29 cases); index 1% high and 3% (34 cases); dielectric constant κ 3% low and 37% (76 cases); Tauc gap 13% low and 23% (31 cases, and 1 with no value). Over amorphous materials of all sorts, they were 1% high and 2% for 50 bond lengths, and 1% high and 13% for 53 coordination numbers. No formation energy or thermal conductivity was compared. Those cases had ε∞ from VASP's finite field at one k-point, so the index and κ with our DFT code's ε∞ haven't been compared with measurements.", "properties": {"density": {"bar": "met", "least_change_taken_as_resolved": "12%"}, "Young's modulus": {"bar": "missed, with an error in a change of 21% (23% among films), against a bar of 11% and 64% for predicting no change", "least_change_taken_as_resolved": "26%"}, "refractive index": {"bar": "missed, with an error in a change of 4.1% among films, against a bar of 3.5% and 19% for predicting no change", "least_change_taken_as_resolved": "7%"}, "dielectric constant κ": {"bar": "missed, with an error in a change of 37% (45% among films), against a bar of 15% and 90% for predicting no change", "least_change_taken_as_resolved": "57%"}, "mean bond length": {"bar": "missed, with an error in a change of 2.7% among films, against a bar of 2% and 22% for predicting no change", "least_change_taken_as_resolved": "4%"}, "mean coordination number": {"bar": "missed, with an error in a change of 13% (15% among films), against a bar of 10% and 69% for predicting no change", "least_change_taken_as_resolved": "17%"}}}, "density_g_per_cm3": {"mean": 6.659, "standard_error": 0.033, "cells": 6}, "youngs_modulus_gpa": {"mean": 113.158, "standard_error": 3.212, "cells": 6}, "refractive_index": {"mean": 2.145, "standard_error": 0.008, "cells": 4}, "static_dielectric_constant": {"mean": 15.796, "standard_error": 0.601, "cells": 4}, "mean_coordination": {"mean": 5.679, "standard_error": 0.037, "cells": 6}, "mean_bond_length_angstrom": {"mean": 2.104, "standard_error": 0.001, "cells": 6}, "formation_energy_ev_per_atom": {"mean": -1.78, "standard_error": 0.003, "cells": 6}, "reuss_lower_bound_on_youngs_modulus_gpa": 95.769, "neighbours": {"Ge": {"O": {"number": 4.444, "median_distance_angstrom": 1.784}}, "In": {"O": {"number": 5.787, "median_distance_angstrom": 2.165}}, "O": {"Ge": {"number": 0.213, "median_distance_angstrom": 1.784}, "In": {"number": 1.883, "median_distance_angstrom": 2.165}, "Sn": {"number": 1.205, "median_distance_angstrom": 2.065}}, "Sn": {"O": {"number": 5.795, "median_distance_angstrom": 2.065}}}, "notes_on_the_results": {"remarks": ["1 of the 6 melts showed Bragg peaks at first, and ended amorphous only when cooled again, faster.", "HSE06's highest filled and lowest empty levels at Γ, which may be a defect's, lie 2.24, 2.17, 2.15, 2.29 eV apart in the cells. It puts the six levels on each side of the gap 1.10 eV further apart, on average, than r²SCAN does.", "No Tauc gap is given, since the fitted line ends below the cells' lowest transitions.", "The cells' own indices are 2.147, 2.162, 2.149, 2.123, and those cells' mean density is 6.639 g/cm³."]}, "run_times": ["r²SCAN response to a field in our DFT code, 4 runs (98 atoms): 26 to 34 s each on one H100."]}